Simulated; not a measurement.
{"material": "amorphous In₆₈Sn₃₂ oxide", "family": "amorphous oxide semiconductors", "design": {"base": "In", "second": "Sn", "second_percent": 32, "third": null, "third_percent": 0, "fourth": null, "fourth_percent": 0}, "nominal_atomic_percent": {"In": 25.56, "O": 62.41, "Sn": 12.03}, "method": "One cell of this glass, which learned potentials quenched from the melt and DFT then relaxed. One cell's values scatter about the glass's. Springs kept the hot anions from pairing. So fast a quench leaves more disorder than a real glass has, and the composition may really crystallise or unmix. VASP then calculated the cells in r²SCAN+rVV10 at one k-point, without spin. A learned potential proposes how the ions follow a strain or a field, and directions in which it slides are pinned. That can leave one cell's modulus a fifth too high. The moduli are Voigt's averages, an upper bound. Neighbours are counted within 1.32 times the cation's usual distance to its three nearest anions, and their means are over the cations. The mean bond length averages each kind of bond's median. The formation energy is from the elements' crystals and molecules, with no correction. The electrons' responses are plain r²SCAN's. The spectrum is of independent electrons on a finer mesh, with the empty bands raised by HSE06's shift. Tauc's line is fitted where α is 30,000 to 200,000 per cm, and no gap is given where it ends well below the cells' lowest transitions. The index is at 633 nm, from ε∞ in a finite field, with that spectrum's dispersion.", "check_against_measurements": {"summary": "Against measurements on dense films and bulk glasses of oxides and oxynitrides, this method's mean error, and its root-mean-square error in a change, were: density 1% low and 5% (45 cases); Young's modulus 18% low and 21% (29 cases); index 1% high and 3% (34 cases); dielectric constant κ 3% low and 37% (76 cases); Tauc gap 13% low and 23% (31 cases, and 1 with no value). Over amorphous materials of all sorts, they were 1% high and 2% for 50 bond lengths, and 1% high and 13% for 53 coordination numbers. No formation energy or thermal conductivity was compared.", "properties": {"density": {"bar": "met", "least_change_taken_as_resolved": "12%"}, "Young's modulus": {"bar": "missed, with an error in a change of 21% (23% among films), against a bar of 11% and 64% for predicting no change", "least_change_taken_as_resolved": "26%"}, "refractive index": {"bar": "missed, with an error in a change of 4.1% among films, against a bar of 3.5% and 19% for predicting no change", "least_change_taken_as_resolved": "7%"}, "dielectric constant κ": {"bar": "missed, with an error in a change of 37% (45% among films), against a bar of 15% and 90% for predicting no change", "least_change_taken_as_resolved": "57%"}, "mean bond length": {"bar": "missed, with an error in a change of 2.7% among films, against a bar of 2% and 22% for predicting no change", "least_change_taken_as_resolved": "4%"}, "mean coordination number": {"bar": "missed, with an error in a change of 13% (15% among films), against a bar of 10% and 69% for predicting no change", "least_change_taken_as_resolved": "17%"}}}, "atoms_in_the_cell": {"In": 26, "O": 63, "Sn": 12}, "density_g_per_cm3": 6.838, "youngs_modulus_gpa": 111.103, "mean_coordination": 5.711, "mean_bond_length_angstrom": 2.13, "formation_energy_ev_per_atom": -1.783, "bulk_modulus_gpa": 110.949, "shear_modulus_gpa": 41.671, "failures": [], "structure_from_the_learned_potential": {"cubic_cell_side_angstrom": 10.978, "positions_angstrom": {"In": [[4.305, 3.77, 4.936], [1.734, 0.662, 8.055], [1.161, 1.395, 0.479], [6.894, 4.305, 9.43], [2.711, 6.965, 6.019], [4.681, 4.139, 1.18], [7.093, 7.456, 6.76], [7.064, 1.811, 3.817], [9.394, 6.368, 9.179], [1.084, 4.225, 7.039], [7.154, 7.028, 0.865], [8.361, 8.591, 3.61], [4.757, 7.31, 3.62], [1.516, 7.476, 9.209], [10.912, 6.709, 1.964], [8.161, 10.965, 6.182], [9.555, 9.451, 0.531], [6.956, 1.248, 0.657], [4.365, 10.133, 5.954], [7.167, 5.271, 3.75], [8.823, 4.051, 1.188], [3.906, 10.789, 10.356], [1.284, 3.945, 2.593], [9.328, 1.581, 9.235], [2.043, 9.704, 2.672], [4.858, 7.721, 9.151]], "O": [[8.433, 10.426, 8.182], [3.526, 0.139, 4.064], [8.491, 4.684, 8.162], [1.112, 2.124, 6.669], [0.104, 10.73, 1.294], [9.202, 5.235, 3.122], [10.13, 10.182, 6.309], [2.433, 2.974, 4.016], [6.731, 4.765, 1.713], [8.488, 0.159, 10.674], [5.896, 6.157, 8.072], [9.163, 7.698, 1.679], [8.243, 5.906, 5.595], [7.435, 9.039, 5.403], [8.771, 10.22, 2.455], [10.86, 4.871, 0.895], [0.959, 8.585, 7.458], [5.195, 7.169, 0.123], [4.53, 8.1, 5.631], [8.204, 5.617, 10.676], [10.919, 0.064, 8.971], [2.478, 1.133, 9.881], [10.298, 4.04, 5.723], [5.625, 3.501, 7.703], [1.414, 8.074, 1.486], [8.889, 1.109, 4.564], [3.197, 4.877, 6.343], [10.249, 7.922, 4.389], [3.971, 0.01, 7.974], [6.219, 0.355, 2.624], [0.307, 5.505, 8.895], [5.297, 5.585, 4.65], [3.921, 8.681, 2.328], [0.788, 6.159, 6.222], [2.118, 10.594, 6.207], [8.391, 2.145, 2.118], [10.591, 8.23, 9.9], [0.189, 2.238, 2.248], [2.228, 6.128, 10.68], [0.874, 5.696, 3.531], [3.862, 2.058, 6.116], [6.02, 8.989, 8.055], [9.0, 7.696, 7.677], [7.995, 2.855, 10.497], [6.774, 7.356, 2.957], [0.044, 2.662, 10.103], [2.886, 0.25, 1.414], [7.08, 3.473, 5.034], [3.777, 5.809, 2.186], [2.053, 8.353, 4.496], [6.09, 0.531, 5.953], [6.316, 1.012, 9.116], [5.724, 10.268, 0.065], [3.143, 8.719, 10.165], [2.36, 3.444, 0.852], [4.984, 2.044, 0.731], [8.519, 1.968, 7.309], [7.868, 8.469, 10.415], [0.703, 10.929, 3.987], [4.937, 4.572, 10.089], [5.075, 2.832, 3.24], [2.417, 3.884, 8.71], [3.239, 6.788, 8.119]], "Sn": [[10.268, 5.903, 4.861], [4.389, 1.076, 2.454], [0.605, 9.27, 5.437], [10.132, 9.329, 8.175], [1.227, 4.345, 10.337], [3.3, 7.356, 0.91], [8.461, 3.76, 6.438], [2.114, 1.331, 5.086], [7.005, 10.06, 9.502], [9.974, 0.771, 2.868], [4.144, 4.854, 8.215], [5.27, 1.544, 7.53]]}}, "structure_relaxed_by_dft": {"cubic_cell_side_angstrom": 10.958, "positions_angstrom": {"In": [[4.302, 3.766, 4.927], [1.712, 0.666, 8.041], [1.153, 1.391, 0.476], [6.881, 4.297, 9.421], [2.705, 6.951, 6.013], [4.66, 4.128, 1.177], [7.077, 7.445, 6.743], [7.043, 1.789, 3.825], [9.382, 6.355, 9.169], [1.08, 4.219, 7.024], [7.134, 7.007, 0.865], [8.338, 8.581, 3.605], [4.742, 7.305, 3.62], [1.518, 7.463, 9.199], [10.888, 6.699, 1.941], [8.162, 10.952, 6.17], [9.534, 9.436, 0.528], [6.941, 1.242, 0.661], [4.374, 10.104, 5.953], [7.15, 5.261, 3.737], [8.815, 4.033, 1.188], [3.886, 10.767, 10.332], [1.288, 3.947, 2.587], [9.299, 1.577, 9.224], [2.044, 9.685, 2.668], [4.854, 7.71, 9.134]], "O": [[8.414, 10.39, 8.161], [3.528, 0.133, 4.06], [8.479, 4.674, 8.15], [1.096, 2.121, 6.649], [0.099, 10.71, 1.294], [9.191, 5.218, 3.108], [10.126, 10.175, 6.307], [2.428, 2.967, 4.008], [6.711, 4.757, 1.704], [8.47, 0.152, 10.655], [5.894, 6.144, 8.059], [9.136, 7.69, 1.678], [8.23, 5.907, 5.573], [7.415, 9.033, 5.397], [8.747, 10.209, 2.451], [10.84, 4.864, 0.879], [0.969, 8.567, 7.446], [5.18, 7.133, 0.122], [4.528, 8.075, 5.634], [8.193, 5.598, 10.663], [10.893, 0.054, 8.974], [2.466, 1.142, 9.857], [10.278, 4.032, 5.706], [5.622, 3.5, 7.671], [1.411, 8.062, 1.482], [8.888, 1.119, 4.56], [3.184, 4.866, 6.326], [10.229, 7.923, 4.391], [3.983, 0.008, 7.973], [6.196, 0.342, 2.619], [0.315, 5.494, 8.869], [5.285, 5.58, 4.65], [3.924, 8.673, 2.317], [0.779, 6.158, 6.214], [2.125, 10.568, 6.207], [8.369, 2.138, 2.121], [10.571, 8.204, 9.893], [0.177, 2.251, 2.237], [2.225, 6.109, 10.666], [0.877, 5.701, 3.522], [3.848, 2.058, 6.11], [6.0, 8.98, 8.02], [8.99, 7.673, 7.654], [7.979, 2.844, 10.484], [6.751, 7.344, 2.956], [0.035, 2.658, 10.076], [2.866, 0.249, 1.408], [7.061, 3.468, 5.023], [3.754, 5.793, 2.198], [2.068, 8.339, 4.481], [6.09, 0.549, 5.929], [6.338, 1.025, 9.087], [5.708, 10.252, 0.062], [3.135, 8.702, 10.15], [2.361, 3.427, 0.85], [4.966, 2.034, 0.717], [8.522, 1.964, 7.289], [7.843, 8.437, 10.378], [0.702, 10.916, 3.985], [4.917, 4.54, 10.067], [5.066, 2.826, 3.23], [2.419, 3.865, 8.692], [3.234, 6.771, 8.107]], "Sn": [[10.25, 5.898, 4.847], [4.373, 1.074, 2.445], [0.614, 9.253, 5.428], [10.115, 9.303, 8.162], [1.228, 4.331, 10.312], [3.293, 7.339, 0.914], [8.443, 3.757, 6.424], [2.114, 1.324, 5.076], [6.986, 10.04, 9.48], [9.955, 0.777, 2.86], [4.137, 4.845, 8.197], [5.265, 1.544, 7.517]]}}, "run_times": ["melt and quench on the learned potential PET-MAD-S 1.6 (with VASP's single points, to correct its pressure), 6 runs (96 to 101 atoms): 2,353 to 6,083 s each on 16 vCPUs (AMD EPYC, Intel Xeon).", "r²SCAN+rVV10 relaxation in VASP, 6 runs (96 to 101 atoms): 545 to 4,155 s each on 16 vCPUs (AMD EPYC).", "r²SCAN response to a field in VASP, 4 runs (96 to 101 atoms): 1,360 to 4,954 s each on 16 vCPUs (AMD EPYC, Intel Xeon).", "r²SCAN+rVV10 force constants in VASP, 4 runs (96 to 101 atoms): 788 to 1,242 s each on 16 vCPUs (AMD EPYC, Intel Xeon).", "r²SCAN+rVV10 elastic constants in VASP, 6 runs (96 to 101 atoms): 815 to 2,564 s each on 16 vCPUs (AMD EPYC, Intel Xeon).", "HSE06 levels in VASP, 4 runs (96 to 101 atoms): 264 to 328 s each on 16 vCPUs (AMD EPYC).", "r²SCAN optical spectrum in VASP, 4 runs (96 to 101 atoms): 1,048 to 2,046 s each on 16 vCPUs (AMD EPYC)."]}